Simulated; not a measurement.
{"formula": "Hf2InAl", "space_group": "P4/mmm", "property": "plasma frequency and Fermi velocity", "method": {"name": "r²SCAN", "program": "The DFT code and BoltzTraP2 26.3.1", "known_error": "In our tests on 28 metals, its plasma frequencies missed the measured ones by 13% in the median and were mostly too high, most of all in the magnets Fe and FeSn, at 1.7 and 2.6 times the measured."}, "notes": ["BoltzTraP2 interpolated the bands from 234 irreducible k-points. The sums over the Fermi surface are at 300 K, without spin–orbit coupling. The plasma frequency is Drude's, unscreened. All electrons are taken to have one mean free path λ, which isn't calculated. Correlations that make electrons heavier are left out."], "values": {"plasma_frequency_eV": 4.86, "rms_fermi_velocity_1e5_m_per_s": 5.12, "resistivity_times_mean_free_path_1e-16_ohm_m2": 11.6, "lowest_plasma_frequency_eV": 2.94, "highest_plasma_frequency_eV": 5.58, "resistivity_times_mean_free_path_along_best_axis_1e-16_ohm_m2": 8.71, "resistivity_times_mean_free_path_along_worst_axis_1e-16_ohm_m2": 33.9}, "structure": {"cell": {"a": 3.034, "c": 8.667}, "sites": [["Hf", "2g", 0, 0, 0.2702], ["In", "1c", 0.5, 0.5, 0], ["Al", "1d", 0.5, 0.5, 0.5]], "relaxed_in": "r²SCAN", "starting_structure": "a calculated one from the Alexandria database"}, "ground_state": {"method": "r²SCAN", "program": "dft", "energy_above_hull_meV_per_atom": 26, "magnetic_order": "none"}, "notes_on_the_results": {"notes": ["The plasma frequency is 5.58 eV in the ab plane and 2.94 along c, with a root mean square of 4.86. On their own k-mesh, these sums have 0.69 states per eV and atom at the Fermi level.", "The resistivity times λ is 8.71 × 10⁻¹⁶ Ω m² in the ab plane and 33.9 along c, with a harmonic mean of 11.6."]}, "run_times": {"this_property": ["r²SCAN single point with band energies, 3 runs (4 atoms, 588 k-points): from 11 s (bands at 105 k-points) to 13 s (bands at 320 k-points) on 4 vCPUs (AMD EPYC), summing to 35 s.", "BoltzTraP2, band interpolation and Boltzmann transport, 2 runs (4 atoms): 9 s (4 bands, 105 irreducible k-points) and 12 s (5 bands, 234 irreducible k-points) on 4 vCPUs (Intel Xeon).", "Together these used 3.7 vCPU-minutes."]}}